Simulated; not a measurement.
{"formula": "Hf3Zn2Al4", "space_group": "C2/m", "property": "Bader charges", "method": {"name": "r²SCAN, with Bader's analysis of the density", "program": "our DFT code", "known_error": "In our tests on over 100 crystals, our DFT code's and VASP's mean charges of an element differed by 0.01 e in the median, and by about 0.3 e at most, in perchlorates, where our DFT code's match a calculation with all the electrons."}, "notes": ["Sites are numbered by element in the order of the structure's list, and are given only where an element's atoms differ by 0.05 e or more.", "A Bader charge is not an oxidation state: in a salt it's usually smaller, and in an alloy it also counts how the atoms share the space.", "Our own script averages the atoms' charges, and gives any maximum of the density on a bond between two like atoms of a non-metal or metalloid to those atoms.", "Electrons between the atoms, as in an electride, count as an atom's unless the density has a maximum there.", "The values leave out spin–orbit coupling."], "structure": {"cell": {"a": 9.786, "b": 4.345, "c": 8.149, "beta": 117.66}, "sites": [["Hf", "2a", 0, 0, 0], ["Hf", "4i", 0.3352, 0, 0.3325], ["Zn", "4i", 0.3859, 0, 0.7183], ["Al", "4i", 0.0582, 0, 0.388], ["Al", "4i", 0.2784, 0, 0.9405]], "relaxed_in": "r²SCAN", "starting_structure": "a calculated one from the Alexandria database"}, "values": {"mean_charges_e": {"Hf": 1.09, "Zn": -1.45, "Al": -0.09}, "charges_of_unlike_sites_e": {"Al1": 0.06, "Al2": -0.25}, "mean_basin_volumes_Å3": {"Hf": 16.2, "Zn": 20.3, "Al": 16.0}}, "ground_state": {"method": "r²SCAN", "program": "our DFT code", "energy_above_hull_meV_per_atom": 54, "magnetic_order": "none"}, "run_times": {"this_property": ["Our DFT code, r²SCAN single point with Bader charges (9 atoms, 576 k-points): 19 s on 16 vCPUs (AMD EPYC)."]}}